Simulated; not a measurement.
{"formula": "K2AgTaTe4", "space_group": "Fddd", "property": "electric field gradients and quadrupole couplings", "method": {"name": "r²SCAN+rVV10", "program": "dft", "known_error": "In our tests on 74 crystals, 83 quadrupole couplings of various elements lay typically 10% from the measured ones, and within 25% four times in five, though small ones can be far off."}, "notes": ["The gradients are for atoms at rest. Vzz is the tensor's principal value of largest size. A coupling is the size of eQVzz/h, for the isotope's tabulated quadrupole moment Q (Stone, IAEA, INDC(NDS)-0833, 2021).", "Spin–orbit coupling is left out, which can move the gradients at and beside Ta and Te. In our tests it moved some heavy elements' by next to nothing, and Bi's in Bi₂Se₃ by over half.", "The remaining notes are on the crystal's structure and ground state.", "r²SCAN+rVV10 puts Cu's and Ag's filled d levels too high, so such a compound's gap is typically 0.6 to 1.1 eV too narrow, and can close."], "structure": {"origin_choice": 2, "cell": {"a": 6.337, "b": 14.281, "c": 25.302}, "sites": [["K", "16g", 0.125, 0.125, 0.442], ["Ag", "8a", 0.125, 0.125, 0.125], ["Ta", "8b", 0.125, 0.125, 0.625], ["Te", "32h", 0.102, 0.2662, 0.936]], "relaxed_in": "r²SCAN+rVV10", "starting_structure": "a calculated one, made by putting other elements into a structure from the Materials Project or the Crystallography Open Database and relaxing it with the learned potential PET-OMat"}, "values": {"sites": {"K": {"Vzz_1e21_V_per_m2": 0.48, "asymmetry": 0.34, "Vzz_axis": "at 84° to its shortest bond (to Te)", "isotope": "39K", "quadrupole_coupling_size_MHz": 0.706, "highest_NQR_line_MHz": 0.36}, "Ag": {"Vzz_1e21_V_per_m2": -4.09, "asymmetry": 0.21}, "Ta": {"Vzz_1e21_V_per_m2": -4.92, "asymmetry": 0.02, "isotope": "181Ta", "quadrupole_coupling_size_MHz": 377, "highest_NQR_line_MHz": 80.8}, "Te": {"Vzz_1e21_V_per_m2": 14.7, "asymmetry": 0.3}}}, "ground_state": {"method": "r²SCAN+rVV10", "program": "dft", "energy_above_hull_meV_per_atom": 0, "magnetic_order": "none"}, "run_times": {"this_property": ["r²SCAN+rVV10 single point with electric field gradients (16 atoms, 80 k-points): 17 s on 16 vCPUs (Intel Xeon)."]}}